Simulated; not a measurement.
{"material": "amorphous Zn₃₈Ga₃₇In₂₅ oxide", "nominal_atomic_percent": {"Ga": 16.02, "In": 10.82, "O": 56.71, "Zn": 16.45}, "how_its_cells_were_made": "The learned potential PET-MAD-S 1.6 cooled 6 melts of about 98 atoms (starting temperature 2700 to 3700 K) at 60 to 80 K/ps, with its pressure corrected to DFT's, to 45% of their starting temperature, and then to 300 K in a few ps. VASP, in r²SCAN+rVV10 without spin, then relaxed each glass's atoms and volume at 0 K. Springs kept the hot anions from pairing. So fast a quench leaves more disorder than a real glass has, and the composition may really crystallise or unmix.", "cell": "Number 1 of 5. One cell's values scatter about the glass's.", "atoms_in_the_cell": {"Ga": 15, "In": 11, "O": 55, "Zn": 16}, "structure": {"method": "A learned potential's quench, last relaxed in r²SCAN+rVV10 by our DFT code.", "cubic_cell_side_angstrom": 10.606, "positions_angstrom": {"Ga": [[7.86, 2.41, 5.79], [9.82, 2.57, 8.4], [6.22, 3.77, 8.32], [0.98, 7.12, 10.49], [1.23, 9.84, 1.46], [1.77, 1.82, 6.7], [1.2, 9.83, 8.79], [6.37, 10.11, 0.26], [10.3, 7.11, 4.19], [4.32, 1.55, 4.88], [6.03, 8.47, 8.55], [7.38, 0.57, 8.26], [4.62, 4.68, 1.75], [2.89, 7.42, 7.8], [3.7, 1.46, 1.33]], "In": [[0.92, 4.14, 1.34], [9.38, 1.06, 0.62], [4.35, 1.01, 8.47], [6.97, 0.95, 2.97], [9.8, 0.25, 5.61], [8.95, 3.6, 3.15], [7.98, 5.97, 6.53], [6.53, 7.28, 3.18], [6.36, 9.44, 5.69], [0.58, 4.93, 7.27], [2.26, 4.32, 4.18]], "O": [[9.46, 4.99, 1.51], [1.66, 3.66, 6.06], [4.35, 10.26, 4.85], [2.86, 5.02, 2.3], [4.68, 7.4, 7.73], [6.84, 2.26, 7.37], [1.27, 6.3, 3.94], [4.13, 4.88, 5.24], [4.38, 3.52, 8.65], [4.4, 7.76, 2.62], [3.71, 1.95, 6.6], [6.93, 7.53, 1.18], [1.4, 8.01, 1.46], [10.31, 9.43, 7.78], [9.61, 2.2, 6.58], [7.92, 2.42, 1.71], [3.3, 0.91, 10.19], [1.49, 5.37, 10.36], [9.46, 4.46, 8.27], [6.26, 4.92, 6.91], [1.91, 8.13, 9.2], [10.3, 2.88, 10.55], [2.17, 8.09, 6.26], [3.15, 2.36, 3.79], [5.28, 0.29, 1.79], [7.48, 9.57, 9.34], [6.04, 2.16, 4.57], [9.79, 7.3, 10.2], [2.48, 5.6, 7.83], [7.93, 10.57, 6.5], [7.93, 10.32, 1.34], [5.56, 10.08, 7.54], [1.25, 0.7, 5.28], [2.0, 2.35, 1.31], [8.88, 1.22, 9.16], [4.55, 5.65, 0.19], [5.97, 5.2, 2.91], [7.05, 9.53, 3.74], [7.13, 4.09, 9.85], [7.97, 4.2, 4.96], [10.2, 8.92, 4.75], [10.02, 6.38, 6.06], [8.88, 7.33, 3.07], [4.88, 2.91, 1.39], [6.49, 7.29, 5.28], [1.11, 2.48, 8.31], [0.42, 3.36, 3.3], [6.13, 1.11, 9.76], [2.65, 10.6, 2.32], [2.38, 0.08, 7.68], [0.65, 10.52, 10.4], [10.43, 0.09, 2.36], [7.54, 7.5, 7.87], [8.63, 1.54, 4.24], [5.09, 8.93, 10.13]], "Zn": [[5.9, 4.19, 4.54], [6.47, 2.68, 0.36], [3.62, 4.01, 6.9], [1.38, 1.5, 3.25], [8.95, 4.39, 10.29], [5.06, 7.39, 0.62], [8.94, 9.36, 2.91], [8.69, 6.8, 1.12], [4.24, 9.63, 2.92], [2.62, 6.98, 2.69], [0.26, 8.18, 6.48], [3.28, 4.91, 9.6], [2.66, 9.88, 5.81], [5.02, 6.32, 6.18], [1.58, 1.84, 10.09], [8.96, 8.43, 8.88]]}}, "density": {"method": "The volume that VASP's r²SCAN+rVV10 gave after the learned potential's quench.", "known_error": "It was 4% from the measured density (root mean square) in 45 oxide glasses and dense films.", "g_per_cm3": 5.89}, "thermal_conductivity": {"method": "Calculated by the harmonic theory of Allen and Feldman, in r²SCAN+rVV10 without spin, by our plane-wave PAW DFT code. That relaxed the cell's atoms again at its volume, to 0.003 eV/Å, and found its force constants by perturbation theory, at 500 eV and Γ. They were interpolated to 4×4×4 wavevectors, with the long-ranged forces of the Born charges. A mode's diffusivity sums its couplings to the others by the heat flux, and we gave that sum's delta function a Gaussian's standard deviation of 1 meV, which is four spacings of the lower half of the modes. The modes have Bose–Einstein statistics, and the structure is frozen at every temperature. Anharmonicity, the long free paths of sound waves, any electrons' heat and a film's interfaces are left out.", "known_error": "It usually reads low, and it failed its check on films. For about 55 bulk oxide glasses at room temperature, it gave a median 0.8 of the measured value, and 0.65 to 1.1 for eight in ten. About a quarter of those were measured as diffusivities, which we multiplied by our own heat capacities. For 19 oxide and nitride films the median was 0.8 too, but that range was 0.5 to 1.6, and it predicted the changes between one laboratory's films no better than assuming none. In–Zn and In–Ga–Zn oxides read 0.45 to 0.75, and no oxide of Hf or Zr could be checked. Other temperatures are nearly unchecked, and the cold values can be much lower still, as Si₃N₄'s was at 100 K.", "at_300_k_w_per_m_k": 0.8, "along_x_y_and_z_at_300_k_w_per_m_k": [0.797, 0.762, 0.842], "by_temperature_w_per_m_k": {"100 K": 0.458, "150 K": 0.598, "200 K": 0.692, "250 K": 0.756, "300 K": 0.8, "400 K": 0.853, "500 K": 0.882, "600 K": 0.899}}, "dielectric_response": {"method": "Perturbation theory in r²SCAN+rVV10 by our DFT code, on a shifted 2×2×2 mesh, with the ions' part from the harmonic modes at Γ. One soft mode can dominate that part in a cell.", "known_error": "These weren't themselves checked against measurements. In 356 oxide cells both constants were a median 2% above those of a method in VASP, whose static constant erred by about 25% against measured oxides. That one was 1.6 to 1.8 times too high for five of nine films with much La or Zr, and only 0.4 to 0.6 of the four highest measured constants, those of Nb₂O₅, SrTa₂O₆, LaLuO₃ and a bismuth borate.", "electronic_dielectric_constant": 4.15, "static_dielectric_constant": 14.9, "mean_born_charges_e": {"Ga": 2.92, "In": 3.25, "O": -2.07, "Zn": 2.13}}, "notes_on_the_results": {"remarks": ["One melt gave no relaxation. The relaxation stalled."]}, "run_times": ["r²SCAN+rVV10 relaxation, perturbation theory with a field and Allen–Feldman sums in our DFT code (97 atoms): 760 s on 16 vCPUs (AMD EPYC)."]}